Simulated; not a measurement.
{"material": "amorphous AlTaO₄ on InP", "family": "amorphous insulators on silicon, germanium and other cubic channels", "design": {"channel": "InP", "host": "Ta", "guest": "Al", "share": 0.5, "nitrogen": 0}, "what": "one periodic stack of amorphous AlTaO₄ and InP(001), with two interfaces", "formula": "Al25In48Ta25O112P40", "method": "A stack is periodic, with two abrupt interfaces on InP(001), and has no native oxide, interlayer, hydrogen or fixed charge. Both of the channel's faces end in In. The insulator has just enough extra anions to take the electrons of the faces' cut bonds. The insulator was melted and quenched between the faces by the learned potential PET-MAD, with every mass set to 25 u, under restraints that keep the channel whole, its back bonds free of anions, the anions apart and the film unpolarised. Then r²SCAN relaxed it for up to about eight steps at one k-point, with the channel's inner planes held, and lined up the two sides by the potentials at their atoms. The insulator's edges are medians over 6 cells of the glass alone, which PET-MAD quenched and r²SCAN relaxed. They are from PBE0 with 1/ε∞ of exact exchange, in one snapshot of PET-MAD's zero-point and 300 K vibrations. The channel's edges are HSE06's at r²SCAN's lattice, with the valence edge raised as spin–orbit coupling raises r²SCAN's. The code is our DFT code, but for the channel's lattice and spin–orbit shift and the glass's ε∞, which are VASP's.", "check_against_measurements": {"summary": "This method failed its check, against internal photoemission from one group on 12 channels and photoemission from seven groups on silicon. Between channels, a change in the insulator's conduction edge over the channel's valence edge was 0.68 eV off (root mean square), where 0.5 was allowed and predicting no change gives 0.70. A change of insulator was 0.69 eV off for electrons, against 0.64, and 0.87 for holes, against 0.92. Without silica, both were about twice as far off as predicting no change. Against internal photoemission, the conduction edges of insulators other than silica lay 0.5 eV too low on silicon, on average, and 0.5 eV too high on germanium. Barriers for holes were 0.7 eV too high on average, and Al₂O₃'s and HfO₂'s on silicon 0.9 to 2.3 eV too high. Nine of the alloy channels weren't compared, SiGe among them. The channel's gap, which the barrier for electrons subtracts, is unchecked, as are the density, the permittivity and the bonds.", "properties": {}}, "caveats": ["The potential feels no long-range field, and it sets where the ions near the interface end up, and so the interface's dipole. Melting eight pairs again in r²SCAN moved their mean barriers by up to 0.7 eV, and the standard errors leave that out.", "A stack has a gap if r²SCAN gives it over 0.3 eV at its one k-point. The others are averaged in, and the mean is unsound if they are the majority.", "By our own rule, a cell is partly crystallised if its cations' strongest Bragg peak is over half a perfect crystal's. Glassy ones have 0.15 to 0.4 of it, and some lie between.", "The hybrid's gaps of these glasses can miss those of real films by about 2 eV either way. Silica's is 9.9 eV against a measured 8.9 (Afanas'ev and Stesmans, 2000)."], "against_photoemission": "This very pair wasn't compared. In the check's Al₂O₃ on InP, the insulator's conduction edge over the channel's valence edge is within 0.1 eV of one group's measured value, and the barrier for holes is 1.08 eV above what follows from that group's gap of the insulator. This design may miss by another amount.", "this_stack": {"electron_barrier_ev": 2.713, "hole_barrier_ev": 2.32, "r2scan_gap_at_one_k_point_ev": 1.742}, "mean_of_all_stacks": {"electron_barrier_ev": 2.459, "hole_barrier_ev": 2.573, "percent_with_a_gap": 100.0}, "partly_crystallised": false, "strongest_bragg_peak_of_the_cations": 0.204, "mean_atom_of_the_channel_faces": {"bonds_to_insulator_anions": 2.5, "bonds_to_insulator_cations": 0.188, "bonds_along_the_face": 0.0, "share_with_under_four_bonds": 0.0}, "largest_force_left_ev_angstrom": 0.109, "quench_ps": 14.4, "structure_from_learned_potential": {"lattice_angstrom": [[11.81, 0.0, 0.0], [0.0, 11.81, 0.0], [0.0, 0.0, 32.914]], "sites_fractional": [["In", 0.9857, 0.9845, 0.4442], ["In", 0.2052, 0.2139, 0.4493], ["In", 0.0292, 0.5158, 0.4363], ["In", 0.2774, 0.7668, 0.4474], ["In", 0.4813, 0.0093, 0.4438], ["In", 0.7901, 0.2885, 0.4474], ["In", 0.5262, 0.5033, 0.4522], ["In", 0.7405, 0.7429, 0.4463], ["P", 0.1326, 0.3646, 0.4005], ["P", 0.3635, 0.136, 0.4007], ["P", 0.1323, 0.8778, 0.4029], ["P", 0.3907, 0.6216, 0.4067], ["P", 0.6385, 0.3779, 0.4036], ["P", 0.8717, 0.1273, 0.4039], ["P", 0.6208, 0.8823, 0.4061], ["P", 0.8735, 0.6295, 0.4011], ["In", 0.9986, 0.2471, 0.3572], ["In", 0.2497, 0.0026, 0.3572], ["In", 0.0051, 0.7543, 0.3591], ["In", 0.2593, 0.5037, 0.3597], ["In", 0.5031, 0.2547, 0.3595], ["In", 0.7484, 0.0014, 0.3587], ["In", 0.5023, 0.7508, 0.3591], ["In", 0.7528, 0.5036, 0.357], ["P", 0.125, 0.125, 0.314], ["P", 0.375, 0.375, 0.314], ["P", 0.125, 0.625, 0.314], ["P", 0.375, 0.875, 0.314], ["P", 0.625, 0.125, 0.314], ["P", 0.875, 0.375, 0.314], ["P", 0.625, 0.625, 0.314], ["P", 0.875, 0.875, 0.314], ["In", 0.0, 0.0, 0.2691], ["In", 0.25, 0.25, 0.2691], ["In", 0.0, 0.5, 0.2691], ["In", 0.25, 0.75, 0.2691], ["In", 0.5, 0.0, 0.2691], ["In", 0.75, 0.25, 0.2691], ["In", 0.5, 0.5, 0.2691], ["In", 0.75, 0.75, 0.2691], ["P", 0.125, 0.375, 0.2243], ["P", 0.375, 0.125, 0.2243], ["P", 0.125, 0.875, 0.2243], ["P", 0.375, 0.625, 0.2243], ["P", 0.625, 0.375, 0.2243], ["P", 0.875, 0.125, 0.2243], ["P", 0.625, 0.875, 0.2243], ["P", 0.875, 0.625, 0.2243], ["In", 0.0, 0.25, 0.1794], ["In", 0.25, 0.0, 0.1794], ["In", 0.0, 0.75, 0.1794], ["In", 0.25, 0.5, 0.1794], ["In", 0.5, 0.25, 0.1794], ["In", 0.75, 0.0, 0.1794], ["In", 0.5, 0.75, 0.1794], ["In", 0.75, 0.5, 0.1794], ["P", 0.125, 0.125, 0.1346], ["P", 0.375, 0.375, 0.1346], ["P", 0.125, 0.625, 0.1346], ["P", 0.375, 0.875, 0.1346], ["P", 0.625, 0.125, 0.1346], ["P", 0.875, 0.375, 0.1346], ["P", 0.625, 0.625, 0.1346], ["P", 0.875, 0.875, 0.1346], ["In", 0.0012, 0.9981, 0.0896], ["In", 0.2541, 0.25, 0.0865], ["In", 0.006, 0.4983, 0.0878], ["In", 0.2529, 0.7479, 0.0909], ["In", 0.4964, 0.0033, 0.0883], ["In", 0.7526, 0.249, 0.0905], ["In", 0.5012, 0.4972, 0.0909], ["In", 0.7552, 0.749, 0.0894], ["P", 0.1402, 0.3841, 0.0392], ["P", 0.38, 0.1285, 0.0374], ["P", 0.129, 0.8736, 0.0467], ["P", 0.38, 0.6252, 0.048], ["P", 0.6309, 0.3759, 0.0472], ["P", 0.8762, 0.124, 0.0449], ["P", 0.6261, 0.8755, 0.0465], ["P", 0.8882, 0.6325, 0.0439], ["In", 0.9958, 0.2581, 0.0044], ["In", 0.2479, 0.9911, 0.9991], ["In", 0.0114, 0.7594, 0.9966], ["In", 0.2485, 0.5382, 0.9921], ["In", 0.5214, 0.2563, 0.9958], ["In", 0.7411, 0.0055, 0.002], ["In", 0.5292, 0.7268, 0.0027], ["In", 0.7574, 0.5035, 0.0048], ["Al", 0.0844, 0.0721, 0.5298], ["O", 0.2115, 0.1029, 0.7976], ["Ta", 0.5985, 0.0432, 0.8184], ["Ta", 0.2978, 0.8668, 0.6609], ["O", 0.5207, 0.8131, 0.9463], ["Al", 0.2742, 0.6251, 0.8448], ["O", 0.2069, 0.9967, 0.5384], ["O", 0.6801, 0.2606, 0.6985], ["Ta", 0.7291, 0.2063, 0.5565], ["Al", 0.4473, 0.6224, 0.7823], ["O", 0.6543, 0.6271, 0.9759], ["Al", 0.6306, 0.5109, 0.8467], ["Al", 0.5331, 0.7278, 0.6982], ["O", 0.363, 0.9096, 0.4749], ["Al", 0.2175, 0.4627, 0.78], ["O", 0.9121, 0.5767, 0.7753], ["O", 0.4945, 0.3419, 0.7203], ["O", 0.7021, 0.1316, 0.7725], ["O", 0.8299, 0.2763, 0.5927], ["O", 0.7515, 0.0561, 0.5686], ["Ta", 0.9686, 0.455, 0.7491], ["O", 0.3691, 0.721, 0.8129], ["O", 0.2835, 0.4577, 0.9285], ["O", 0.2863, 0.6814, 0.5039], ["Ta", 0.3621, 0.9885, 0.5305], ["O", 0.4568, 0.1839, 0.653], ["Al", 0.4312, 0.0775, 0.6165], ["O", 0.6385, 0.625, 0.4798], ["Ta", 0.9108, 0.4103, 0.9254], ["Al", 0.1393, 0.0074, 0.8285], ["O", 0.8882, 0.8471, 0.5864], ["O", 0.4953, 0.4205, 0.6407], ["O", 0.4128, 0.8856, 0.5638], ["O", 0.533, 0.7106, 0.7518], ["O", 0.5879, 0.5647, 0.898], ["O", 0.2842, 0.8682, 0.9568], ["O", 0.4823, 0.0955, 0.4991], ["O", 0.9493, 0.7523, 0.8282], ["O", 0.561, 0.5614, 0.5624], ["O", 0.1054, 0.5551, 0.6462], ["Ta", 0.3486, 0.1787, 0.7928], ["Al", 0.7014, 0.6314, 0.924], ["O", 0.8843, 0.3872, 0.9842], ["Al", 0.139, 0.4314, 0.6749], ["O", 0.756, 0.7605, 0.9078], ["O", 0.0822, 0.1053, 0.4762], ["O", 0.7803, 0.2487, 0.9132], ["O", 0.522, 0.1935, 0.813], ["O", 0.0439, 0.9656, 0.6745], ["Ta", 0.4207, 0.4636, 0.6977], ["O", 0.3642, 0.6393, 0.8895], ["Al", 0.875, 0.0648, 0.8425], ["Ta", 0.9268, 0.4831, 0.5241], ["Ta", 0.9958, 0.2677, 0.5995], ["O", 0.9861, 0.4088, 0.569], ["Al", 0.9288, 0.0521, 0.6671], ["O", 0.3835, 0.8681, 0.8776], ["O", 0.9939, 0.7215, 0.6856], ["O", 0.2696, 0.2334, 0.9251], ["O", 0.8075, 0.9837, 0.6453], ["O", 0.7883, 0.967, 0.814], ["O", 0.8977, 0.389, 0.866], ["O", 0.4454, 0.4056, 0.8798], ["O", 0.1249, 0.0887, 0.9694], ["O", 0.4189, 0.0076, 0.8133], ["O", 0.6526, 0.8208, 0.7047], ["O", 0.1485, 0.6854, 0.8694], ["Ta", 0.7829, 0.213, 0.7358], ["Al", 0.3547, 0.8722, 0.8257], ["Al", 0.0812, 0.6539, 0.916], ["O", 0.178, 0.616, 0.7972], ["Ta", 0.4354, 0.2537, 0.524], ["Ta", 0.5248, 0.1845, 0.7024], ["O", 0.9043, 0.4079, 0.4723], ["O", 0.2198, 0.7695, 0.6281], ["O", 0.385, 0.3683, 0.5619], ["O", 0.416, 0.1366, 0.7406], ["O", 0.355, 0.2428, 0.8503], ["Al", 0.7887, 0.7356, 0.6011], ["O", 0.6777, 0.7954, 0.6275], ["O", 0.5976, 0.0045, 0.8735], ["O", 0.5565, 0.9973, 0.6213], ["O", 0.9023, 0.9134, 0.7329], ["Al", 0.8404, 0.6537, 0.8131], ["O", 0.3129, 0.007, 0.6382], ["O", 0.493, 0.3603, 0.4868], ["Al", 0.9614, 0.597, 0.6578], ["O", 0.0714, 0.8104, 0.5152], ["O", 0.7759, 0.7594, 0.7805], ["O", 0.6341, 0.1398, 0.9723], ["O", 0.7951, 0.517, 0.9316], ["O", 0.1335, 0.0615, 0.8784], ["O", 0.8816, 0.885, 0.9817], ["Al", 0.6473, 0.8058, 0.759], ["Ta", 0.2784, 0.3574, 0.8807], ["O", 0.7723, 0.4902, 0.534], ["O", 0.9592, 0.9892, 0.5399], ["O", 0.8655, 0.6258, 0.6206], ["O", 0.1248, 0.6284, 0.5675], ["O", 0.0751, 0.1987, 0.5582], ["O", 0.9847, 0.7643, 0.9283], ["Ta", 0.4506, 0.4835, 0.5929], ["O", 0.4007, 0.6326, 0.9623], ["Ta", 0.3818, 0.7843, 0.9238], ["O", 0.9178, 0.2071, 0.8332], ["Al", 0.1065, 0.7397, 0.8161], ["Al", 0.1965, 0.6293, 0.6127], ["O", 0.5008, 0.5948, 0.6831], ["O", 0.5817, 0.253, 0.5587], ["O", 0.074, 0.3203, 0.645], ["Ta", 0.8567, 0.8719, 0.9238], ["O", 0.775, 0.2207, 0.5037], ["Al", 0.5176, 0.2846, 0.8573], ["O", 0.1251, 0.2984, 0.8711], ["O", 0.8964, 0.1428, 0.7061], ["O", 0.9018, 0.9844, 0.8873], ["Ta", 0.1353, 0.6539, 0.5119], ["Ta", 0.6682, 0.1214, 0.9122], ["O", 0.6144, 0.0487, 0.6977], ["Al", 0.7856, 0.282, 0.8591], ["O", 0.8586, 0.8614, 0.4769], ["O", 0.2858, 0.4228, 0.6736], ["O", 0.0098, 0.2677, 0.9381], ["O", 0.4437, 0.8225, 0.6732], ["O", 0.3593, 0.531, 0.7497], ["O", 0.9954, 0.9961, 0.8135], ["O", 0.5933, 0.9172, 0.7849], ["O", 0.1281, 0.454, 0.7295], ["O", 0.0637, 0.3979, 0.7962], ["O", 0.8585, 0.3397, 0.7588], ["O", 0.3954, 0.123, 0.5673], ["Ta", 0.6569, 0.9321, 0.6569], ["O", 0.6557, 0.3601, 0.8495], ["O", 0.3329, 0.5773, 0.6057], ["Ta", 0.9006, 0.8771, 0.7885], ["O", 0.2638, 0.47, 0.8386], ["O", 0.7567, 0.7251, 0.547], ["O", 0.7307, 0.1403, 0.8524], ["O", 0.9375, 0.4866, 0.6938], ["O", 0.4918, 0.4056, 0.9635], ["O", 0.1416, 0.6556, 0.9661], ["O", 0.0549, 0.8088, 0.7687], ["O", 0.7346, 0.9831, 0.9387], ["O", 0.9398, 0.6469, 0.5172], ["O", 0.2927, 0.2325, 0.5009], ["Al", 0.0116, 0.3222, 0.8374], ["Al", 0.6753, 0.6042, 0.5325], ["Ta", 0.9181, 0.8138, 0.5284], ["O", 0.5409, 0.2079, 0.9029], ["O", 0.0869, 0.4971, 0.4995], ["Ta", 0.4492, 0.5129, 0.9254], ["O", 0.2887, 0.3183, 0.7771], ["O", 0.2004, 0.8716, 0.823], ["O", 0.756, 0.5848, 0.8454], ["O", 0.5301, 0.5374, 0.8113], ["Al", 0.8778, 0.9998, 0.589], ["O", 0.9575, 0.1076, 0.6175], ["Ta", 0.0484, 0.845, 0.7114], ["O", 0.2131, 0.854, 0.7091], ["O", 0.1162, 0.6653, 0.45], ["O", 0.025, 0.5131, 0.918], ["Ta", 0.1308, 0.1665, 0.9199]]}, "structure_after_r2scan": {"lattice_angstrom": [[11.81, 0.0, 0.0], [0.0, 11.81, 0.0], [0.0, 0.0, 32.914]], "sites_fractional": [["In", 0.9767, 0.9789, 0.4454], ["In", 0.1963, 0.206, 0.4504], ["In", 0.0228, 0.5094, 0.4374], ["In", 0.2704, 0.7619, 0.4489], ["In", 0.4771, 0.0051, 0.445], ["In", 0.7826, 0.2813, 0.4475], ["In", 0.5192, 0.497, 0.453], ["In", 0.7331, 0.7346, 0.448], ["P", 0.1301, 0.3606, 0.4014], ["P", 0.3593, 0.1331, 0.4019], ["P", 0.1274, 0.8759, 0.4042], ["P", 0.3861, 0.6191, 0.4076], ["P", 0.633, 0.375, 0.4039], ["P", 0.8676, 0.1232, 0.4038], ["P", 0.6178, 0.878, 0.4072], ["P", 0.8692, 0.6263, 0.4023], ["In", 0.9963, 0.2445, 0.3575], ["In", 0.2467, 0.9996, 0.3577], ["In", 0.0017, 0.7515, 0.3598], ["In", 0.2561, 0.5007, 0.3601], ["In", 0.4992, 0.2511, 0.3597], ["In", 0.7448, 0.9971, 0.3587], ["In", 0.4994, 0.7479, 0.3596], ["In", 0.7498, 0.5005, 0.3575], ["P", 0.125, 0.125, 0.314], ["P", 0.375, 0.375, 0.314], ["P", 0.125, 0.625, 0.314], ["P", 0.375, 0.875, 0.314], ["P", 0.625, 0.125, 0.314], ["P", 0.875, 0.375, 0.314], ["P", 0.625, 0.625, 0.314], ["P", 0.875, 0.875, 0.314], ["In", 0.0, 0.0, 0.2691], ["In", 0.25, 0.25, 0.2691], ["In", 0.0, 0.5, 0.2691], ["In", 0.25, 0.75, 0.2691], ["In", 0.5, 0.0, 0.2691], ["In", 0.75, 0.25, 0.2691], ["In", 0.5, 0.5, 0.2691], ["In", 0.75, 0.75, 0.2691], ["P", 0.125, 0.375, 0.2243], ["P", 0.375, 0.125, 0.2243], ["P", 0.125, 0.875, 0.2243], ["P", 0.375, 0.625, 0.2243], ["P", 0.625, 0.375, 0.2243], ["P", 0.875, 0.125, 0.2243], ["P", 0.625, 0.875, 0.2243], ["P", 0.875, 0.625, 0.2243], ["In", 0.0, 0.25, 0.1794], ["In", 0.25, 0.0, 0.1794], ["In", 0.0, 0.75, 0.1794], ["In", 0.25, 0.5, 0.1794], ["In", 0.5, 0.25, 0.1794], ["In", 0.75, 0.0, 0.1794], ["In", 0.5, 0.75, 0.1794], ["In", 0.75, 0.5, 0.1794], ["P", 0.125, 0.125, 0.1346], ["P", 0.375, 0.375, 0.1346], ["P", 0.125, 0.625, 0.1346], ["P", 0.375, 0.875, 0.1346], ["P", 0.625, 0.125, 0.1346], ["P", 0.875, 0.375, 0.1346], ["P", 0.625, 0.625, 0.1346], ["P", 0.875, 0.875, 0.1346], ["In", 0.999, 0.9993, 0.0901], ["In", 0.2528, 0.2503, 0.0867], ["In", 0.0037, 0.4986, 0.0877], ["In", 0.2507, 0.7494, 0.0912], ["In", 0.4948, 0.0041, 0.0884], ["In", 0.7504, 0.2504, 0.0903], ["In", 0.4995, 0.4978, 0.0907], ["In", 0.7538, 0.7493, 0.0894], ["P", 0.135, 0.3809, 0.0395], ["P", 0.3751, 0.1264, 0.0376], ["P", 0.1226, 0.8715, 0.0474], ["P", 0.372, 0.622, 0.0486], ["P", 0.624, 0.3724, 0.0468], ["P", 0.8706, 0.1209, 0.0458], ["P", 0.6208, 0.8728, 0.0474], ["P", 0.8828, 0.6303, 0.0437], ["In", 0.9917, 0.2518, 0.0052], ["In", 0.2379, 0.9918, 0.0001], ["In", 0.0046, 0.7591, 0.9969], ["In", 0.2388, 0.5335, 0.9929], ["In", 0.5138, 0.2532, 0.995], ["In", 0.7348, 0.0028, 0.0031], ["In", 0.5185, 0.7257, 0.004], ["In", 0.7495, 0.5006, 0.0052], ["Al", 0.0736, 0.0622, 0.531], ["O", 0.1955, 0.0953, 0.8007], ["Ta", 0.5815, 0.0342, 0.8189], ["Ta", 0.2857, 0.8577, 0.6607], ["O", 0.4998, 0.8136, 0.9487], ["Al", 0.2586, 0.6169, 0.8458], ["O", 0.1963, 0.9864, 0.5383], ["O", 0.6631, 0.2467, 0.6977], ["Ta", 0.7161, 0.1962, 0.5557], ["Al", 0.4311, 0.6131, 0.7834], ["O", 0.6425, 0.6255, 0.9773], ["Al", 0.6155, 0.5024, 0.8478], ["Al", 0.5167, 0.7185, 0.6993], ["O", 0.3578, 0.9051, 0.4755], ["Al", 0.203, 0.4556, 0.7803], ["O", 0.8945, 0.5681, 0.7747], ["O", 0.48, 0.3316, 0.7227], ["O", 0.6786, 0.125, 0.7725], ["O", 0.8169, 0.2655, 0.5919], ["O", 0.737, 0.0459, 0.5681], ["Ta", 0.9529, 0.4448, 0.75], ["O", 0.3536, 0.7125, 0.8141], ["O", 0.268, 0.4518, 0.9293], ["O", 0.2786, 0.6781, 0.506], ["Ta", 0.3518, 0.9823, 0.5313], ["O", 0.4362, 0.1747, 0.6551], ["Al", 0.4134, 0.0711, 0.6174], ["O", 0.6317, 0.6167, 0.4815], ["Ta", 0.897, 0.4021, 0.9271], ["Al", 0.1233, 0.998, 0.8306], ["O", 0.8734, 0.8399, 0.5881], ["O", 0.4813, 0.4109, 0.6432], ["O", 0.4, 0.8802, 0.5651], ["O", 0.5174, 0.7004, 0.7529], ["O", 0.5743, 0.5582, 0.8989], ["O", 0.2642, 0.8646, 0.9582], ["O", 0.4763, 0.0897, 0.5008], ["O", 0.935, 0.7421, 0.828], ["O", 0.5558, 0.5501, 0.565], ["O", 0.094, 0.5433, 0.6467], ["Ta", 0.3321, 0.1712, 0.7946], ["Al", 0.6874, 0.6234, 0.9255], ["O", 0.8763, 0.3805, 0.9861], ["Al", 0.121, 0.42, 0.6766], ["O", 0.7438, 0.7514, 0.9093], ["O", 0.0712, 0.0986, 0.478], ["O", 0.7658, 0.238, 0.914], ["O", 0.5057, 0.1847, 0.8152], ["O", 0.0224, 0.9511, 0.6738], ["Ta", 0.4034, 0.4507, 0.6992], ["O", 0.3484, 0.6328, 0.8905], ["Al", 0.8586, 0.0571, 0.8423], ["Ta", 0.9205, 0.4725, 0.5243], ["Ta", 0.9819, 0.2562, 0.6008], ["O", 0.9766, 0.3965, 0.5697], ["Al", 0.9068, 0.0388, 0.6684], ["O", 0.3669, 0.8609, 0.8792], ["O", 0.9868, 0.706, 0.6884], ["O", 0.2543, 0.227, 0.9264], ["O", 0.7845, 0.9738, 0.6468], ["O", 0.7739, 0.9619, 0.813], ["O", 0.8824, 0.3805, 0.8678], ["O", 0.4298, 0.3971, 0.8819], ["O", 0.1106, 0.0911, 0.9725], ["O", 0.4042, 0.9981, 0.815], ["O", 0.6381, 0.8086, 0.7057], ["O", 0.1329, 0.6768, 0.8702], ["Ta", 0.7646, 0.2031, 0.7361], ["Al", 0.3397, 0.863, 0.8273], ["Al", 0.0674, 0.6472, 0.917], ["O", 0.162, 0.6081, 0.7981], ["Ta", 0.4255, 0.2469, 0.5247], ["Ta", 0.5074, 0.1729, 0.7038], ["O", 0.8978, 0.3982, 0.4726], ["O", 0.2087, 0.7556, 0.6296], ["O", 0.3749, 0.3592, 0.5635], ["O", 0.3993, 0.127, 0.7428], ["O", 0.3409, 0.2346, 0.8522], ["Al", 0.7747, 0.7282, 0.6026], ["O", 0.6586, 0.7843, 0.6274], ["O", 0.5835, 0.995, 0.8742], ["O", 0.5399, 0.9929, 0.6213], ["O", 0.8868, 0.8992, 0.7331], ["Al", 0.8251, 0.6443, 0.813], ["O", 0.2952, 0.9978, 0.6378], ["O", 0.4814, 0.355, 0.488], ["Al", 0.9506, 0.5864, 0.6587], ["O", 0.0605, 0.8, 0.518], ["O", 0.7594, 0.752, 0.7823], ["O", 0.6259, 0.1331, 0.9738], ["O", 0.7768, 0.5055, 0.9344], ["O", 0.1195, 0.0491, 0.881], ["O", 0.8735, 0.8836, 0.982], ["Al", 0.6313, 0.7964, 0.7597], ["Ta", 0.263, 0.3509, 0.882], ["O", 0.7657, 0.4787, 0.5345], ["O", 0.9478, 0.98, 0.5411], ["O", 0.852, 0.6202, 0.6232], ["O", 0.1144, 0.6148, 0.5681], ["O", 0.0651, 0.1845, 0.5613], ["O", 0.9725, 0.759, 0.9292], ["Ta", 0.4422, 0.4731, 0.5946], ["O", 0.3865, 0.6285, 0.9628], ["Ta", 0.3625, 0.7794, 0.9259], ["O", 0.901, 0.1997, 0.834], ["Al", 0.092, 0.7321, 0.8167], ["Al", 0.186, 0.6164, 0.6132], ["O", 0.4744, 0.5878, 0.6851], ["O", 0.5697, 0.2454, 0.5601], ["O", 0.0555, 0.3084, 0.6472], ["Ta", 0.8432, 0.8652, 0.9244], ["O", 0.7625, 0.21, 0.5029], ["Al", 0.5009, 0.2748, 0.8599], ["O", 0.1098, 0.2885, 0.872], ["O", 0.8779, 0.128, 0.7083], ["O", 0.8837, 0.9792, 0.888], ["Ta", 0.1281, 0.6466, 0.5129], ["Ta", 0.6545, 0.1106, 0.9129], ["O", 0.5906, 0.0341, 0.6989], ["Al", 0.7697, 0.2741, 0.8603], ["O", 0.8506, 0.8535, 0.4784], ["O", 0.2684, 0.4065, 0.6765], ["O", 0.9946, 0.2606, 0.9388], ["O", 0.4347, 0.8194, 0.6734], ["O", 0.3421, 0.52, 0.7519], ["O", 0.9801, 0.9876, 0.8151], ["O", 0.5766, 0.9058, 0.7865], ["O", 0.1138, 0.445, 0.7312], ["O", 0.046, 0.3903, 0.7976], ["O", 0.8401, 0.331, 0.7585], ["O", 0.3811, 0.1167, 0.5682], ["Ta", 0.6348, 0.9203, 0.657], ["O", 0.6389, 0.3517, 0.8517], ["O", 0.3224, 0.5642, 0.607], ["Ta", 0.8862, 0.868, 0.7888], ["O", 0.2482, 0.462, 0.8399], ["O", 0.7487, 0.7143, 0.5483], ["O", 0.7141, 0.1322, 0.853], ["O", 0.9287, 0.4739, 0.6938], ["O", 0.4746, 0.4051, 0.9655], ["O", 0.1308, 0.6498, 0.9666], ["O", 0.0432, 0.8058, 0.7698], ["O", 0.7189, 0.973, 0.9403], ["O", 0.9299, 0.6369, 0.5173], ["O", 0.282, 0.2213, 0.5025], ["Al", 0.9952, 0.3143, 0.8387], ["Al", 0.6684, 0.5918, 0.5339], ["Ta", 0.9062, 0.8034, 0.53], ["O", 0.5263, 0.199, 0.906], ["O", 0.0803, 0.4884, 0.5], ["Ta", 0.4346, 0.5095, 0.926], ["O", 0.273, 0.3102, 0.779], ["O", 0.1852, 0.863, 0.8251], ["O", 0.742, 0.5737, 0.8455], ["O", 0.5125, 0.5295, 0.8134], ["Al", 0.8628, 0.9916, 0.5889], ["O", 0.9371, 0.0972, 0.6192], ["Ta", 0.0361, 0.8347, 0.7118], ["O", 0.2013, 0.8498, 0.709], ["O", 0.1112, 0.6587, 0.4513], ["O", 0.0086, 0.5078, 0.9197], ["Ta", 0.1161, 0.1595, 0.9206]]}, "definitions": "The barrier for holes is the channel's valence edge less the insulator's, and that for electrons is the insulator's conduction edge less the channel's. By our own rule, the glass's valence edge passes over one filled level for every 20 anions, which in oxides usually puts it 0.2 to 0.7 eV under the highest, and with nitrogen can put it further. Its conduction edge passes over up to as many empty levels that are spread over fewer than ten atoms.", "run_times": ["r²SCAN and HSE06 on the channel's crystal in our DFT code (8 atoms): 28 s on 16 vCPUs (AMD EPYC).", "melt, quench and vibrations of the glass with PET-MAD, 6 runs (108 atoms): 1,697 to 1,790 s each on 4 vCPUs (AMD EPYC).", "r²SCAN relaxation of the glass in our DFT code, 6 runs (108 atoms): 125 to 575 s each on 16 vCPUs (AMD EPYC).", "levels of the glass in our DFT code, once with HSE06 and twice with dielectric-dependent PBE0, 6 runs (108 atoms): 189 to 618 s each on 16 vCPUs (AMD EPYC, Intel Xeon).", "melt and quench of the insulator on the channel with PET-MAD, 10 runs (250 atoms): 1,145 to 1,664 s each on 16 vCPUs (AMD EPYC).", "r²SCAN relaxation of the stack in our DFT code, 10 runs (250 atoms): 210 to 561 s each on 16 vCPUs (AMD EPYC, Intel Xeon)."]}